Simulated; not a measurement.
{"formula": "C9H11NO6S", "space_group": "P-1", "property": "band gap", "method": {"name": "HSE06, without phonons or spin–orbit coupling, but for the values that name the coupling", "program": "dft", "known_error": ""}, "notes": ["HSE06's band edges were sought on its k-mesh, at points where the ground state's bands lie at or near their edges, and where its own levels pointed to a narrower gap. So a place that symmetry doesn't fix is usually taken from those bands, and is only rough.", "Coordinates of k are in the reciprocal axes of the conventional cell."], "structure": {"cell": {"a": 6.453, "b": 8.016, "c": 10.714, "alpha": 100.18, "beta": 102.31, "gamma": 106.64}, "sites": [["C", "2i", 0.0327, 0.195, 0.2474], ["C", "2i", 0.0575, 0.3662, 0.2275], ["C", "2i", 0.1025, 0.1775, 0.3733], ["C", "2i", 0.1979, 0.3302, 0.4817], ["C", "2i", 0.2225, 0.5016, 0.4556], ["C", "2i", 0.2704, 0.3203, 0.6129], ["C", "2i", 0.3219, 0.6612, 0.5593], ["C", "2i", 0.364, 0.476, 0.7126], ["C", "2i", 0.3898, 0.6454, 0.6869], ["H", "2i", 0.0037, 0.3904, 0.1316], ["H", "2i", 0.0408, 0.9194, 0.8373], ["H", "2i", 0.0875, 0.0455, 0.3904], ["H", "2i", 0.1582, 0.6333, 0.3084], ["H", "2i", 0.1832, 0.262, 0.9217], ["H", "2i", 0.257, 0.191, 0.6336], ["H", "2i", 0.2809, 0.1553, 0.0142], ["H", "2i", 0.4242, 0.4715, 0.8139], ["H", "2i", 0.4186, 0.9184, 0.6066], ["H", "2i", 0.4629, 0.698, 0.0466], ["H", "2i", 0.4653, 0.7663, 0.7671], ["O", "2i", 0.0881, 0.7674, 0.1959], ["O", "2i", 0.2327, 0.9488, 0.0552], ["O", "2i", 0.3062, 0.6682, 0.0639], ["O", "2i", 0.3179, 0.2683, 0.9875], ["O", "2i", 0.3452, 0.8176, 0.5259], ["O", "2i", 0.4919, 0.9301, 0.25], ["N", "2i", 0.1502, 0.5107, 0.3288], ["S", "2i", 0.2808, 0.8399, 0.1454]], "relaxed_in": "r²SCAN+rVV10", "starting_structure": "a measured one from the Crystallography Open Database"}, "values": {"band_gap_eV": 3.07, "gap_type": "indirect", "valence_top_at": "zone-boundary point k = (0, 0.5, 0)", "conduction_bottom_at": "zone-boundary point k = (0.5, 0, −0.5)", "least_direct_gap_eV": 3.16, "least_direct_gap_at": "near k = (0.21, 0.13, −0.1)", "band_gap_with_spin_orbit_eV": 3.07}, "ground_state": {"method": "r²SCAN+rVV10", "program": "dft", "energy_above_hull_meV_per_atom": 162, "band_gap_eV": 2.35, "magnetic_order": "none"}, "notes_on_the_results": {"notes": ["Spin–orbit coupling doesn't change the gap in r²SCAN on this structure, and so is taken not to change HSE06's.", "The remaining notes are on the crystal's structure and ground state.", "Its volume ends 6% smaller than in the measured structure from which it began. The calculation leaves out thermal and zero-point expansion."]}, "run_times": {"this_property": ["HSE06 single point with band energies (56 atoms, 24 k-points, bands at 7 k-points): 31 s on 32 vCPUs (Intel Xeon).", "r²SCAN single point, 2 runs (56 atoms): 12 s (24 k-points) and 33 s (90 k-points) on 16 vCPUs (Intel Xeon).", "r²SCAN single point with band energies, 2 runs (56 atoms, 24 k-points): 32 s (bands at 92 k-points) and 36 s (bands at 90 k-points) on 16 vCPUs (Intel Xeon).", "r²SCAN+SOC single point with band energies (56 atoms, 24 k-points, with a search for the band edges over many further k-points): 2.6 min on 16 vCPUs (Intel Xeon).", "Together these used 88 vCPU-minutes.", "Of these, the runs added for a study of the band edges with spin–orbit coupling (methods run: r²SCAN, r²SCAN+SOC) used 71 vCPU-minutes.", "A calculation may also rest on runs that weren't added for it."]}}